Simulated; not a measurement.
{"formula": "CaGe(BO3)2", "space_group": "R-3", "property": "point defect", "of": {"defect": "B vacancy"}, "method": {"name": "HSE06 supercell at one k-point, with the atoms held where r²SCAN left them after a search in PBEsol, and corrected for its size", "program": "VASP 6.6.1, with our DFT code for the band gap and the permittivities, and pydefect 0.10.1 for the correction"}, "notes": ["Charges from +3 to −3 were calculated, in a supercell of 110 atoms whose images lie 10.8 Å apart. There, at one mean-value k-point, away from Γ, VASP relaxed 36 defect structures with PBEsol, and then, with r²SCAN, the best at each charge that the defect held. A relaxation stops, often at its first step in the second functional, once it is predicted to gain under 4 meV more in the first or 8 meV in the second, and that gain is counted. One that runs out of steps may have up to 50 meV left. The size correction (after Kumagai and Oba) uses a static permittivity of 7.5 to 9.4 by axis.", "At a charge of −1 or above, the vacancy's holes can bond the anions around it in many ways. So further starting structures brought those anions together, or moved one towards the empty site. The most promising new structures, if any, were also relaxed in r²SCAN, and count where it finds them clearly lower. A still lower one isn't ruled out.", "Only the nearest neighbours are listed, so longer bonds may be left out.", "The remaining notes are on the crystal's structure and ground state.", "The gap in r²SCAN is typically 20 to 30% too narrow, by our tests."], "caution": "Some of these results are doubtful; see the notes after them.", "values": {"host_band_gap_eV": 6.7, "stable_charges": [2, 1, -1, -2, -3], "transition_levels": [{"charges": "+2/+1", "above_valence_band_eV": 1.21, "below_conduction_band_eV": 5.49}, {"charges": "+1/-1", "above_valence_band_eV": 3.15, "below_conduction_band_eV": 3.55}, {"charges": "-1/-2", "above_valence_band_eV": 3.55, "below_conduction_band_eV": 3.15}, {"charges": "-2/-3", "above_valence_band_eV": 3.83, "below_conduction_band_eV": 2.87}]}, "structure": {"cell": {"a": 4.708, "c": 15.637}, "sites": [["Ca", "3a", 0, 0, 0], ["Ge", "3b", 0, 0, 0.5], ["B", "6c", 0, 0, 0.2335], ["O", "18f", 0.0207, 0.4013, 0.9042]], "relaxed_in": "r²SCAN", "starting_structure": "a calculated one, made by putting other elements into a structure from the Materials Project or the Crystallography Open Database and relaxing it with the learned potential PET-OMat"}, "ground_state": {"method": "r²SCAN", "program": "our DFT code", "energy_above_hull_meV_per_atom": 6, "magnetic_order": "none"}, "notes_on_the_results": {"notes": ["VASP then ran HSE06 on seven of the defect's structures and on the perfect cell, with the atoms held. Those are the states that were stable in r²SCAN or might become so, and the hybrid hasn't tested any other charge. The valence-band top is the perfect cell's highest level, moved by r²SCAN's step from its k-point to the true top, and the gap of 6.7 eV is HSE06's by our DFT code.", "A hybrid can put a charge's structures and spins in another order than r²SCAN does, and tends to favour bonds between anions. So any other one that r²SCAN had relaxed was to be repeated too, if by r²SCAN's differences of energy it would come within 0.2 eV of being stable in HSE06, or within 0.8 eV where it has more such bonds than r²SCAN's choice. That added one run, at a charge of −1. For the charge of −1, a state with one more such bond and no unpaired electron lies 0.11 eV below the first one that HSE06 ran, and takes its place. r²SCAN had put it 0.24 eV above its own choice.", "As the Fermi level rises through the gap, the defect's charge goes from +2 to +1, then −1, then −2, then −3. (+2/+1) lies 1.21 eV above the valence-band top and 5.49 eV below the conduction-band bottom. (+1/−1) lies 3.15 eV above the valence-band top and 3.55 eV below the conduction-band bottom. It takes more than one electron at once (negative U), and there the charge 0 lies 0.37 eV higher. (−1/−2) lies 3.55 eV above the valence-band top and 3.15 eV below the conduction-band bottom. (−2/−3) lies 3.83 eV above the valence-band top and 2.87 eV below the conduction-band bottom.", "At a charge of −3, its 3 nearest O (at first 1.38 Å away) move about 0.3 Å outwards. At a charge of −2, with one unpaired electron and 88% of the atoms' spin on two O, its 3 nearest O (at first 1.38 Å away) move about 0.2 Å outwards. At a charge of −1, its 3 nearest O (at first 1.38 Å away) move by up to 0.3 Å outwards and 0.3 Å inwards, and two O have formed a bond of 1.49 Å. At a charge of +1, one O atom nearby moves 1.3 Å, into the empty site, and then has 2 O at 1.43 to 1.47 Å. At a charge of +2, with one unpaired electron and 95% of the atoms' spin on three O, one O atom nearby moves 1.3 Å, into the empty site, and then has 2 O at 1.34 to 1.37 Å.", "At a charge of +2, HSE06 leaves a force of 1.2 eV/Å, net of any in the perfect cell, on an atom, so that state might gain up to some tenths of an eV by relaxing.", "HSE06 often makes so wide a gap too narrow, by a few tenths of an eV or, in the widest, by over 2 eV, so levels may lie further from one edge or both than is given, and one just inside the true gap may be missed."], "on_the_method": {"known_error": "This sort of defect wasn't checked systematically, but donors' levels deeper than 0.1 eV were 0.3 eV from measured ones on average, and anion vacancies' 0.5 eV."}}, "run_times": {"this_property": ["Our DFT code, r²SCAN single point (10 atoms, 100 k-points): 3 s on 4 vCPUs (Intel Xeon 6975P-C).", "Our DFT code, HSE06 single point with band energies (10 atoms, 4×4×4 k-mesh, bands at 1 k-point): 20 s on 16 vCPUs (Intel Xeon).", "Our DFT code, r²SCAN single point with band energies (10 atoms, 196 k-points, bands at 4 k-points): 4 s on 4 vCPUs (AMD EPYC).", "Our DFT code, r²SCAN DFPT Γ-point phonons, permittivity and Born charges with their ground state (10 atoms, 100 k-points, further k-points of its own for the field's response): 17 s on 4 vCPUs (Intel Xeon 6975P-C).", "pydefect, finite-size charge corrections, 46 runs: 2 to 4 s each on 4 vCPUs, summing to 1.9 min.", "Its runs, timed or not, include those on the perfect crystal, and the semilocal search for the defect's structures."]}}